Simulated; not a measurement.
{"formula": "LiAg3O2", "space_group": "Ibam", "property": "phonon spectrum", "method": {"name": "harmonic phonons by finite displacements in r²SCAN", "program": "The DFT code for the forces and phonopy 4.13 for the interpolation, with our own scripts for the force constants and sums", "known_error": "In our tests of r²SCAN on insulators without moments, the highest optical frequency at Γ, without any longitudinal shift, was typically 1.3% from the measured one (91 crystals) and the entropy at 298 K 1.2% (62), with nine in ten within about 6 and 4%, but one soft polar mode was 30% too low."}, "notes": ["The force constants are from frozen waves at 5 distinct wavevectors, on a superlattice that is at least 11 Å across.", "The LO–TO splitting is from Born charges and ε∞ found by perturbation theory with r²SCAN.", "The optical frequencies at Γ are without the shift of the longitudinal modes.", "The sums over the modes are given whether or not the crystal survives to each temperature, and leave out anharmonicity and thermal expansion.", "An instability between the calculated wavevectors could be missed, as could a weak one to a uniform strain.", "The Debye temperature is that of a Debye spectrum with the same mean frequency, and can lie far from the usual one, which rests on the sound waves.", "The dispersion's lines are in the reciprocal axes of the conventional cell, and run from Γ up to the wave that doubles the primitive cell. A point with * is interpolated, which is least sure for the lowest branches, and can make a real mode imaginary. At ζ = 0 the longitudinal modes have their shift for that direction.", "Wavevectors q are in the reciprocal axes of the conventional cell. After ≡ comes the shortest equivalent one.", "The remaining notes are on the crystal's structure and ground state.", "r²SCAN puts Cu's and Ag's filled d levels too high, so such a compound's gap is typically 0.8 to 1.5 eV too narrow, and can close."], "values": {"has_imaginary_modes": false, "highest_frequency_cm-1": 533, "optical_frequencies_at_gamma_cm-1": [47, 49, 51, 64, 74, 80, 92, 95, 97, 97, 116, 123, 152, 154, 154, 265, 307, 316, 341, 360, 365, 370, 387, 390, 405, 422, 426, 430, 430, 439, 446, 470, 472], "highest_longitudinal_frequency_at_gamma_cm-1": 533, "frequencies_at_zone_boundary_cm-1": {"q = (0, 0, 1) ≡ (0, 1, 0)": [36, 40, 46, 51, 54, 58, 65, 67, 84, 89, 91, 92, 106, 107, 114, 152, 156, 159, 214, 333, 341, 342, 351, 357, 369, 390, 393, 397, 405, 411, 422, 424, 425, 484, 497, 512], "q = (1/2, 1/2, 0)": [38, 41, 45, 52, 61, 63, 70, 74, 77, 84, 85, 98, 100, 110, 115, 149, 153, 167, 240, 308, 325, 337, 346, 354, 370, 381, 403, 415, 415, 431, 432, 438, 440, 442, 483, 507], "q = (0, 1/2, 1/2)": [41, 41, 53, 53, 76, 76, 84, 84, 90, 90, 106, 106, 110, 110, 119, 119, 123, 123, 313, 313, 335, 335, 353, 353, 365, 365, 393, 393, 417, 417, 443, 443, 454, 454, 478, 478], "q = (1/2, 0, 1/2)": [53, 53, 66, 66, 71, 71, 82, 82, 93, 93, 95, 95, 109, 109, 113, 113, 136, 136, 306, 306, 310, 310, 366, 366, 378, 378, 400, 400, 411, 411, 430, 430, 446, 446, 482, 482]}, "dispersion_cm-1": {"(ζ, 0, 0)": {"ζ = 0": [0, 0, 0, 47, 49, 51, 64, 74, 80, 92, 95, 97, 99, 116, 123, 152, 154, 155, 265, 307, 316, 341, 360, 367, 370, 387, 390, 405, 422, 426, 430, 439, 446, 469, 472, 495], "ζ = 1/2*": [28, 40, 47, 56, 61, 65, 69, 76, 77, 81, 90, 95, 102, 108, 116, 153, 154, 157, 237, 316, 327, 333, 347, 359, 370, 380, 399, 410, 418, 419, 427, 436, 449, 464, 479, 499], "ζ = 1": [36, 40, 46, 51, 54, 58, 65, 67, 84, 89, 91, 92, 106, 107, 114, 152, 156, 159, 214, 333, 341, 342, 351, 357, 369, 390, 393, 397, 405, 411, 422, 424, 425, 484, 497, 512]}, "(0, ζ, 0)": {"ζ = 0": [0, 0, 0, 47, 49, 51, 64, 74, 80, 93, 95, 97, 97, 116, 123, 153, 154, 154, 265, 307, 316, 341, 360, 365, 370, 387, 393, 405, 422, 426, 429, 430, 439, 446, 470, 533], "ζ = 1/2*": [26, 29, 44, 47, 53, 55, 62, 75, 84, 84, 93, 95, 101, 113, 115, 153, 154, 155, 236, 326, 327, 351, 359, 361, 362, 383, 387, 402, 410, 413, 427, 429, 438, 470, 478, 527], "ζ = 1": [36, 40, 46, 51, 54, 58, 65, 67, 84, 89, 91, 92, 106, 107, 114, 152, 156, 159, 214, 333, 341, 342, 351, 357, 369, 390, 393, 397, 405, 411, 422, 424, 425, 484, 497, 512]}, "(0, 0, ζ)": {"ζ = 0": [0, 0, 0, 47, 49, 51, 64, 74, 80, 92, 95, 97, 100, 116, 123, 152, 154, 154, 267, 307, 316, 341, 360, 365, 370, 387, 390, 405, 422, 426, 429, 439, 446, 470, 472, 497], "ζ = 1/2*": [31, 48, 52, 57, 70, 80, 83, 84, 85, 89, 106, 106, 110, 114, 116, 117, 123, 130, 312, 321, 322, 332, 353, 355, 358, 378, 399, 400, 420, 423, 425, 434, 451, 461, 467, 494], "ζ = 1": [36, 40, 46, 51, 54, 58, 65, 67, 84, 89, 91, 92, 106, 107, 114, 152, 156, 159, 214, 333, 341, 342, 351, 357, 369, 390, 393, 397, 405, 411, 422, 424, 425, 484, 497, 512]}}, "density_of_states": {"bin_width_cm-1": 40, "percent_of_modes": [2, 20, 19, 8, 0, 0, 1, 4, 10, 10, 14, 7, 4, 0]}, "mean_frequency_cm-1": 241, "mean_frequency_by_element_cm-1": {"Li": 364, "Ag": 110, "O": 376}, "debye_temperature_of_the_mean_frequency_K": 462, "widest_gap_cm-1": 47, "branch_groups": [{"branches": 18, "range_cm-1": [0, 167], "kinetic_energy_percent": {"Ag": 93}}, {"branches": 18, "range_cm-1": [214, 533], "kinetic_energy_percent": {"O": 61, "Li": 33}}], "zero_point_energy_meV_per_atom": 44.8, "vibrational_free_energy_meV_per_atom": {"50 K": 44, "100 K": 40, "200 K": 22, "298 K": -5, "600 K": -129, "1000 K": -350}, "vibrational_entropy_J_per_K_mol_atoms": {"50 K": 4.8, "100 K": 11.7, "200 K": 22.4, "298 K": 30.5, "600 K": 46.6, "1000 K": 59.0}, "isochoric_heat_capacity_J_per_K_mol_atoms": {"50 K": 7.6, "100 K": 12.4, "200 K": 18.7, "298 K": 21.6, "600 K": 24.0, "1000 K": 24.6}, "isochoric_specific_heat_at_298_K_J_per_g_K": 0.357, "mean_on_site_force_constant_N_per_m": {"Li": 56, "Ag": 127, "O": 144}, "rms_displacement_along_one_axis_at_298_K_Å": {"Li": 0.122, "Ag": 0.118, "O": 0.111}, "rms_displacement_along_one_axis_at_0_K_Å": {"Li": 0.085, "Ag": 0.045, "O": 0.06}, "rms_displacement_by_axis_at_298_K_Å": {"Li": {"a": 0.126, "b": 0.117, "c": 0.123}, "Ag": {"a": 0.124, "b": 0.126, "c": 0.104}, "O": {"a": 0.12, "b": 0.109, "c": 0.105}}}, "structure": {"cell": {"a": 5.963, "b": 9.948, "c": 5.657}, "sites": [["Li", "4a", 0, 0, 0.25], ["Ag", "4d", 0.5, 0, 0], ["Ag", "8e", 0.25, 0.25, 0.25], ["O", "8j", 0.1808, 0.0959, 0]], "relaxed_in": "r²SCAN", "starting_structure": "a measured one from the Crystallography Open Database"}, "ground_state": {"method": "r²SCAN", "program": "dft", "energy_above_hull_meV_per_atom": 0, "magnetic_order": "none"}, "notes_on_the_results": {"notes": ["The zone's boundary is listed only where a wave doubles the cell. The softest mode there has 96% of its kinetic energy on Ag, and moves the atoms mostly along c. Ag moves furthest."]}, "run_times": {"this_property": ["r²SCAN single point, 17 runs (12 atoms, 128 k-points): 11 to 35 s each on 4 vCPUs (AMD EPYC), summing to 7.8 min.", "r²SCAN single point, 36 runs (24 atoms, 64 k-points): 14 to 28 s each on 16 vCPUs (AMD EPYC), summing to 12 min.", "r²SCAN DFPT permittivity and Born charges with their ground state (12 atoms, 128 k-points, further k-points of its own for the field's response): 47 s on 16 vCPUs (AMD EPYC).", "phonopy, phonon spectrum and thermal properties from given force constants (12 atoms): 4 s on 4 vCPUs (AMD EPYC).", "phonopy, phonon density of states from given force constants (12 atoms): 3 s on 4 vCPUs (AMD EPYC).", "phonopy, phonon dispersion from given force constants (12 atoms): 1 s on 4 vCPUs (AMD EPYC).", "Together these used 3.9 vCPU-hours."]}}